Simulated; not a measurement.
{"formula": "Tl2PbHgCl4", "space_group": "C2/m", "property": "band gap", "method": {"name": "HSE06, without phonons or spin–orbit coupling, but for the values that name the coupling", "program": "dft", "known_error": "In our tests on ten halides of Tl or Pb, HSE06 without spin–orbit coupling missed the measured gap by 0.3 eV on average, either way."}, "notes": ["The change that spin–orbit coupling makes to the gap is from HSE06 made self-consistent with it.", "If this is a halide perovskite, its gap with the coupling is far too narrow: in our tests by 0.5 eV with germanium, and in static cubic cells by 1.1 to 2.1 with tin and 1.5 with lead.", "Coordinates of k are in the reciprocal axes of the conventional cell."], "structure": {"cell": {"a": 12.829, "b": 4.393, "c": 8.941, "beta": 110.38}, "sites": [["Tl", "4i", 0.1924, 0, 0.7017], ["Pb", "2a", 0, 0, 0], ["Hg", "2d", 0, 0.5, 0.5], ["Cl", "4i", 0.1491, 0, 0.3241], ["Cl", "4i", 0.3725, 0, 0.0634]], "relaxed_in": "r²SCAN+rVV10", "starting_structure": "a calculated one from the Alexandria database"}, "values": {"band_gap_eV": 2.24, "gap_type": "indirect", "valence_top_at": "Γ", "conduction_bottom_at": "zone-boundary point k = (0.5, 0.5, −0.5)", "least_direct_gap_eV": 3.07, "least_direct_gap_at": "zone-boundary point k = (0.5, 0.5, −0.5)", "band_gap_with_spin_orbit_eV": 2.06, "least_direct_gap_with_spin_orbit_eV": 2.71}, "ground_state": {"method": "r²SCAN+rVV10", "program": "dft", "energy_above_hull_meV_per_atom": 52, "band_gap_eV": 2.01, "band_gap_with_spin_orbit_eV": 1.81, "magnetic_order": "none"}, "run_times": {"this_property": ["HSE06 single point with band energies, 2 runs (8 atoms): 8 s (25 k-points, bands at 2 k-points) and 19 s (36 k-points, bands at 3 k-points) on 16 vCPUs (Intel Xeon).", "HSE06+SOC single point with band energies (8 atoms, 25 k-points, bands at 2 k-points): 91 s on 16 vCPUs (Intel Xeon).", "Together these used 31 vCPU-minutes."]}}